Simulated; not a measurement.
{"formula": "ErHCl", "space_group": "R-3m", "property": "one free layer's structure and bands, and the energy to peel it off the crystal", "method": {"name": "r²SCAN+rVV10", "program": "our DFT code", "known_error": "In our tests its exfoliation energies lay within the wide scatter of measurements for three crystals and 35% under the one measurement for a fourth, and of gapless layers only graphene has been compared, whose work function it put 0.3 eV too low."}, "notes": ["The layer's values leave out spin–orbit coupling.", "The shortest contact between the crystal's layers is Cl–Cl.", "The layer was relaxed with about 14 Å of vacuum between its images, keeping its symmetry, and wasn't tested for distortions or unstable vibrations. Its cell is converged to about 0.3% by its stress, with any steps made between relaxations in fixed cells.", "The space group and the ground state are the bulk crystal's, as are the sizes of the errors in the later notes, though their warnings about the method hold for the layer too.", "The remaining notes are on the crystal's structure and ground state.", "Er is calculated as trivalent, with its 4f electrons held in the core, so their moment and levels are left out. Its PAW file is pslibrary's, regenerated with an added f projector that was set by agreement with VASP."], "caution": "Some of these results are doubtful; see the notes after them.", "values": {"exfoliation_energy_meV_per_Å2": 14.8, "exfoliation_energy_meV_per_atom": 29, "layer_band_gap_eV": 0.0, "layer_states_at_fermi_level_per_eV_per_atom": 0.16, "layer_band_overlap_eV": 0.56, "layer_work_function_eV": 3.22, "layer_magnetic_order_without_4f_moments": "none", "layer_thickness_between_outermost_nuclei_Å": 6.02, "layer_strain_when_freed_percent": 0.0, "layer_spacing_in_the_crystal_Å": 8.98, "shortest_contact_between_layers_Å": 3.65}, "structure": {"free_layer": {"layer_group_in_its_standard_setting": "p-3m1", "cell": {"a": 3.676, "b": 3.676, "gamma": 120.0}, "columns": ["element", "x", "y", "height_Å"], "atoms": [["Er", 0.6667, 0.3333, -1.335], ["Er", 0.3333, 0.6667, 1.335], ["H", 0.3333, 0.6667, -0.821], ["H", 0.6667, 0.3333, 0.821], ["Cl", 0.0, 0.0, -3.012], ["Cl", 0.0, 0.0, 3.012]], "relaxed_in": "r²SCAN+rVV10"}, "bulk_crystal": {"cell": {"a": 3.676, "c": 26.955}, "sites": [["Er", "6c", 0, 0, 0.1172], ["H", "6c", 0, 0, 0.1971], ["Cl", "6c", 0, 0, 0.3885]], "relaxed_in": "r²SCAN+rVV10", "starting_structure": "a measured one from the Crystallography Open Database"}}, "ground_state": {"method": "r²SCAN+rVV10", "program": "our DFT code", "energy_above_hull_meV_per_atom": 0, "magnetic_order_without_4f_moments": "none"}, "notes_on_the_results": {"notes": ["The layer's bands overlap only slightly, and the method makes gaps too narrow, so the real layer may have one."]}, "run_times": {"this_property": ["Our DFT code, r²SCAN+rVV10 single point, 4 runs (6 atoms, 1,800 k-points): 8 to 13 s each on 16 vCPUs (AMD EPYC), summing to 39 s.", "Our DFT code, r²SCAN+rVV10 single point, 4 runs (6 atoms, 225 k-points, cell with vacuum): from 5 s to 14 s (spin-polarised) on 4 vCPUs (AMD EPYC), summing to 35 s.", "Our DFT code, r²SCAN+rVV10 relaxation in a fixed cell, 3 runs (6 atoms): from 5 s (225 k-points, cell with vacuum, 3 steps) to 13 s (1,800 k-points, 3 steps) on 16 vCPUs (AMD EPYC), summing to 24 s.", "Our DFT code, r²SCAN+rVV10 single point with band energies, 2 runs (6 atoms, 225 k-points, cell with vacuum): 8 s (bands at 115 k-points) and 12 s (bands at 372 k-points) on 16 vCPUs (AMD EPYC).", "Our DFT code, r²SCAN+rVV10 single point with band energies (6 atoms, 225 k-points, bands at 18 k-points, cell with vacuum): 11 s on 4 vCPUs (AMD EPYC).", "Together these used 25 vCPU-minutes."]}}